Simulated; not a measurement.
{"material": "amorphous Si₈₁B₁₉ oxide", "nominal_atomic_percent": {"B": 6.54, "O": 65.58, "Si": 27.88}, "how_its_cells_were_made": "The learned potential PET-MAD-S 1.6 cooled 6 melts of about 99 atoms (starting temperature 4400 to 4500 K) at 120 K/ps, with its pressure corrected to DFT's, to 45% of their starting temperature, and then to 300 K in a few ps. VASP, in r²SCAN+rVV10 without spin, then relaxed each glass's atoms and volume at 0 K. Springs kept the hot anions from pairing. So fast a quench leaves more disorder than a real glass has, and the composition may really crystallise or unmix.", "cell": "Number 3 of 6. One cell's values scatter about the glass's.", "atoms_in_the_cell": {"B": 8, "O": 68, "Si": 28}, "structure": {"method": "A learned potential's quench, last relaxed in r²SCAN+rVV10 by our DFT code.", "cubic_cell_side_angstrom": 11.578, "positions_angstrom": {"B": [[1.36, 9.84, 1.13], [2.33, 5.82, 2.86], [11.29, 6.2, 4.43], [9.56, 7.73, 0.67], [3.3, 3.77, 0.92], [2.35, 4.23, 4.85], [9.65, 6.41, 10.27], [1.96, 2.88, 10.55]], "O": [[3.82, 5.0, 0.59], [4.88, 4.77, 8.92], [8.59, 3.1, 6.76], [11.54, 6.05, 5.74], [4.18, 1.07, 3.65], [6.11, 4.47, 6.48], [8.13, 4.28, 3.17], [7.71, 11.09, 1.51], [2.04, 4.46, 6.15], [4.94, 2.25, 8.3], [1.67, 1.69, 2.88], [11.47, 0.99, 1.01], [0.24, 7.26, 3.78], [1.02, 5.83, 8.06], [0.01, 11.27, 3.33], [8.59, 8.33, 1.4], [7.41, 9.43, 3.48], [5.89, 5.16, 2.31], [0.95, 9.75, 11.4], [1.48, 6.22, 1.85], [3.78, 0.04, 7.48], [10.09, 2.87, 11.52], [10.38, 0.59, 10.16], [2.81, 3.17, 9.52], [1.91, 11.01, 1.58], [6.34, 0.1, 8.28], [6.04, 2.93, 3.93], [6.91, 9.16, 8.16], [5.16, 7.27, 0.9], [1.14, 8.84, 2.02], [9.1, 11.39, 3.92], [9.79, 3.45, 9.04], [10.72, 7.25, 1.24], [3.75, 3.14, 2.05], [1.88, 9.9, 6.75], [11.46, 10.69, 8.22], [5.36, 8.12, 9.96], [6.2, 0.82, 11.46], [4.27, 9.07, 7.68], [6.61, 0.36, 3.76], [1.83, 5.01, 3.84], [5.61, 6.91, 7.62], [10.4, 5.36, 3.78], [5.07, 3.0, 10.86], [3.08, 3.13, 4.58], [3.62, 6.23, 2.88], [11.0, 10.19, 5.64], [8.46, 5.39, 5.59], [5.54, 9.84, 0.43], [8.88, 10.94, 8.3], [11.5, 8.23, 7.44], [5.57, 1.26, 5.97], [7.66, 2.98, 10.54], [3.23, 8.62, 11.33], [10.0, 9.05, 3.49], [6.75, 2.87, 1.4], [1.24, 7.81, 9.69], [7.57, 5.19, 8.18], [0.8, 2.2, 10.31], [2.25, 3.2, 0.26], [7.5, 10.46, 10.42], [9.35, 7.57, 10.92], [8.3, 6.94, 3.59], [10.38, 1.35, 7.57], [11.23, 3.74, 6.91], [2.53, 10.13, 9.29], [9.13, 5.25, 10.79], [10.46, 6.48, 9.18]], "Si": [[7.4, 10.57, 8.8], [4.65, 5.94, 1.65], [0.85, 0.49, 2.21], [10.45, 10.48, 4.13], [6.65, 3.8, 2.71], [5.94, 5.36, 7.87], [6.45, 2.41, 11.46], [0.24, 7.15, 8.6], [11.1, 1.65, 11.16], [7.75, 4.47, 6.69], [0.43, 7.41, 2.18], [0.64, 5.0, 6.74], [10.27, 0.11, 8.61], [6.75, 10.91, 0.2], [8.81, 5.47, 4.02], [1.99, 9.07, 10.37], [3.11, 10.19, 7.77], [5.6, 1.43, 4.37], [9.13, 3.66, 10.48], [7.71, 11.0, 3.15], [5.16, 0.89, 7.49], [4.42, 3.29, 9.4], [4.84, 8.48, 11.45], [10.01, 2.91, 7.55], [0.27, 9.74, 6.96], [5.53, 8.33, 8.37], [8.57, 8.4, 3.02], [3.14, 2.23, 3.24]]}}, "density": {"method": "The volume that VASP's r²SCAN+rVV10 gave after the learned potential's quench.", "known_error": "It was 4% from the measured density (root mean square) in 45 oxide glasses and dense films.", "g_per_cm3": 2.1}, "thermal_conductivity": {"method": "Calculated by the harmonic theory of Allen and Feldman, in r²SCAN+rVV10 without spin, by our plane-wave PAW DFT code. That relaxed the cell's atoms again at its volume, to 0.003 eV/Å, and found its force constants by perturbation theory, at 500 eV and Γ. They were interpolated to 4×4×4 wavevectors, with the long-ranged forces of the Born charges. A mode's diffusivity sums its couplings to the others by the heat flux, and we gave that sum's delta function a Gaussian's standard deviation of 1.5 meV, which is four spacings of the lower half of the modes. The modes have Bose–Einstein statistics, and the structure is frozen at every temperature. Anharmonicity, the long free paths of sound waves, any electrons' heat and a film's interfaces are left out.", "known_error": "It usually reads low, and it failed its check on films. For about 55 bulk oxide glasses at room temperature, it gave a median 0.8 of the measured value, and 0.65 to 1.1 for eight in ten. About a quarter of those were measured as diffusivities, which we multiplied by our own heat capacities. For 19 oxide and nitride films the median was 0.8 too, but that range was 0.5 to 1.6, and it predicted the changes between one laboratory's films no better than assuming none. In–Zn and In–Ga–Zn oxides read 0.45 to 0.75, and no oxide of Hf or Zr could be checked. Other temperatures are nearly unchecked, and the cold values can be much lower still, as Si₃N₄'s was at 100 K.", "at_300_k_w_per_m_k": 0.903, "along_x_y_and_z_at_300_k_w_per_m_k": [0.845, 0.987, 0.876], "by_temperature_w_per_m_k": {"100 K": 0.459, "150 K": 0.63, "200 K": 0.75, "250 K": 0.837, "300 K": 0.903, "400 K": 0.993, "500 K": 1.05, "600 K": 1.09}}, "dielectric_response": {"method": "Perturbation theory in r²SCAN+rVV10 by our DFT code, on a shifted 2×2×2 mesh, with the ions' part from the harmonic modes at Γ. One soft mode can dominate that part in a cell.", "known_error": "These weren't themselves checked against measurements. In 356 oxide cells both constants were a median 2% above those of a method in VASP, whose static constant erred by about 25% against measured oxides. That one was 1.6 to 1.8 times too high for five of nine films with much La or Zr, and only 0.4 to 0.6 of the four highest measured constants, those of Nb₂O₅, SrTa₂O₆, LaLuO₃ and a bismuth borate.", "electronic_dielectric_constant": 2.11, "static_dielectric_constant": 3.63, "mean_born_charges_e": {"B": 2.2, "O": -1.6, "Si": 3.25}}, "run_times": ["r²SCAN+rVV10 relaxation, perturbation theory with a field and Allen–Feldman sums in our DFT code (104 atoms): 486 s on 16 vCPUs (AMD EPYC)."]}